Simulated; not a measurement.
{"step": "Al(CH3CH(CH2)CH3)Cl* → AlCl* + CH3CH(CH2)CH3*", "abbreviations": {"CH3CH(CH2)CH3": "isobutyl, C4H9"}, "face": "Ni₂Al₃(10-11)", "about": "Part of a network of reactions for the thermal atomic layer deposition of Ni2Al3 on itself. The slab was cut from the crystal at rev-vdW-DF2's lattice (a = 4.023, c = 4.895 Å), and is 8.5 Å thick, with its lowest 56% of atoms held and Al outermost. In rev-vdW-DF2 it had the lowest surface energy of 27 endings of 9 low-index faces that aren't polar, each in its smallest cell, at chemical potentials midway between those of the film's equilibria with its two neighbouring solids. In rev-vdW-DF2's tests of this slab with Cl, CO and an adatom, a finer k-mesh than the energies' moved an energy of adsorption by up to 0.01 eV (0.9%), a wider cell (where the site was the same) by 0.01 eV (0.9%), and more held layers by 0.04 eV (2.9%), where the percentages are of those energies' mean size.", "method": "Plane-wave PAW DFT in our DFT code. rev-vdW-DF2 made the structures and vibrations, from starts that learned potentials proposed, and r²SCAN+rVV10, optB88-vdW and RPBE are single points on those structures. optB88-vdW is close kin to rev-vdW-DF2, so their agreement shows little, and RPBE has no dispersion, so it binds large fragments too weakly. A star marks what is adsorbed. Each fragment is alone in its cell on a clean face, where a film that grows is crowded and rough. Energies are electronic, with no zero-point energy unless they say so. The slab is Al60Ni30, with its lowest 50 atoms held, in a cell of 1.21 nm² by 27.5 Å, with a dipole correction. Its k-mesh is 2×2 shifted for structures and 3×3 for energies, which are extrapolated from a Gaussian smearing of 0.2 eV. Each energy had a search for lower electronic states. rev-vdW-DF2's also tested for a magnet, and the other methods have spin only where it found one. Wavenumbers are with the slab held still, so by the reduced mass the stretch of a bond to one of its atoms is too low, by up to about half where that atom is much the lighter. Reactants and products are each at their lowest found, and apart, from runs that aren't among those timed here. Atoms count as bonded within 1.22 times the sum of their covalent radii plus 0.1 Å, and hollows of different stacking aren't told apart.", "search": "The learned potential PET-MAD began 18 scans and 40 guesses with the bonds half made, and refined the lowest, which it also tried at 24 other places. Another learned potential climbed from 32 copies of the lowest tops. DFT tried 2 of the lowest paths, and a lower one may exist. Moves between sites and conformers are taken to be faster than the step. One calculator jumped between all these structures, which is the likely cause of any warning on its trajectory's energy.", "known_errors": ["Against 15 barriers of small molecules on Ru, Rh, Ir and NiAl, derived from measurements (three are those of functionals that match molecular beams, one of them RPBE), the mean absolute error was 0.41 eV (46% of the mean size) in rev-vdW-DF2, 0.50 (55%) in r²SCAN+rVV10, 0.35 (39%) in optB88-vdW and 0.16 (18%) in RPBE. On average rev-vdW-DF2 put the 7 from the gas 0.56 eV (77%) too low, the 5 splittings on the surface 0.29 eV (31%) too low and the 3 recombinations 0.28 eV (22%) too high. In rev-vdW-DF2, 29 differences between them of over 0.2 eV (0.87 on average) were 58% off, and 86% had the right sign. So rev-vdW-DF2 missed our pass mark (0.2 eV and 25%, with differences under 50% off and 85% right in sign). RPBE met it. Trends between faces are barely tested. No measured case had a halogen, a precursor or a large ligand, or was on Mo or a silicide.", "In all 26 whole reactions that were checked against tabulated enthalpies (of metal halides, carbonyls and RuO₄), all four methods put the way from the gaseous precursor to the film too far uphill, by a mean 1.6 to 1.9 eV a molecule (47% to 57% of the mean size). Their spread doesn't show this error, and how it's shared among the steps is unknown.", "A random 162 steps were searched again on PET-MAD alone, about three times as hard and from another seed. In rev-vdW-DF2 its top was over 0.1 eV lower (about 14% of a typical barrier) in 24, and that much higher in 11. Only 10 of the lower ones were converged saddles that lead to the products, and those were at most 0.5 eV lower.", "As a test of the program alone, VASP made r²SCAN+rVV10 single points on the same structures for 1099 steps of smaller fragments without spin. Its barriers differed from our DFT code's by a mean 0.004 eV (0.6% of their mean size), and by at most 0.03."], "outcome": "The top is a saddle that was converged on DFT's forces, with a negative curvature along its mode. DFT relaxations from its two sides gave the structures before and after it. Those could stop at 0.05 eV/Å, so either may be a shelf and no true minimum.", "top_above_the_reactants_eV": {"rev-vdW-DF2": 0.43, "r²SCAN+rVV10": 0.43, "optB88-vdW": 0.45, "RPBE": 0.51, "range": "0.08 eV, 18% of their mean size (0.02 eV without RPBE)"}, "reaction_energy_eV": {"rev-vdW-DF2": -0.38, "r²SCAN+rVV10": -0.36, "optB88-vdW": -0.39, "RPBE": -0.56, "range": "0.20 eV, 47% of their mean size (0.03 eV without RPBE)", "signs": "agree"}, "rates": {"about": "By transition-state theory, at kT/h over the highest in free energy of the top and the two sides, with no tunnelling, diffusion or count of equivalent paths. Where two fragments meet, a constant is per site, and is to be multiplied by both coverages. The adsorbate's atoms vibrate harmonically on a rigid slab, with imaginary modes and those under 50 cm⁻¹ raised to that, which understates the entropy of what is loosely bound.", "°C": [200, 300, 400], "forward": {"rev-vdW-DF2_zero_point_change_to_the_top_eV": -0.03, "rev-vdW-DF2_prefactor_over_the_top_at_300_°C_per_s": "1.9e+12", "log10_rate_constant_per_s": {"rev-vdW-DF2": [8.0, 8.7, 9.3], "r²SCAN+rVV10": [8.0, 8.8, 9.3], "optB88-vdW": [7.8, 8.6, 9.2], "RPBE": [7.1, 8.0, 8.7], "range": [0.9, 0.8, 0.6], "range_without_RPBE": [0.2, 0.2, 0.1]}}, "backward": {"rev-vdW-DF2_zero_point_change_to_the_top_eV": -0.01, "rev-vdW-DF2_prefactor_over_the_top_at_300_°C_per_s": "1.1e+12", "log10_rate_constant_per_s": {"rev-vdW-DF2": [3.4, 4.9, 6.0], "r²SCAN+rVV10": [3.8, 5.2, 6.2], "optB88-vdW": [3.2, 4.7, 5.8], "RPBE": [0.7, 2.7, 4.1], "range": [3.1, 2.5, 2.1], "range_without_RPBE": [0.6, 0.5, 0.4]}}}, "in_rev-vdW-DF2": {"apart": {"Al(CH3CH(CH2)CH3)Cl*": "Al to 4 Al; Cl to 1 Al", "AlCl*": "Al to 4 Al", "CH3CH(CH2)CH3*": "C to 1 Al"}, "along_the_path": {"before": {"eV_against_the_top_on_the_structures_mesh": -0.02, "parting_Al1–C2_Å": 2.22, "bonded": "Al to 4 Al; C to 1 Al"}, "top": {"eV_against_the_top_on_the_structures_mesh": 0.0, "parting_Al1–C2_Å": 2.51, "bonded": "Al to 4 Al; C to 1 Al"}, "after": {"eV_against_the_top_on_the_structures_mesh": -0.1, "parting_Al1–C2_Å": 3.23, "bonded": "Al to 4 Al; C to 1 Al"}}, "at_the_top": {"bonds_to_the_slab_Å": {"Al1–Al(s)": [2.62, 2.64, 2.65, 2.68], "C2–Al(s)": [2.12]}, "own_bonds_Å": {"Al1–C2": 2.51, "C2–C5": 1.54, "C5–C7": 1.53, "C5–C11": 1.53, "Al1–Cl15": 2.15}, "bader_charge_e": -0.96, "bader_charges_e": {"Al1": 0.68, "C2": -0.74, "C5": 0.08, "C7": 0.01, "C11": 0.02, "Cl15": -0.82}, "work_function_eV": {"clean": 3.87, "with_it": 4.21}, "largest_move_of_a_slab_atom_Å": 0.35, "wavenumbers_cm-1": "20i 45 50 60 82 114 144 148 171 187 235 239 302 372 392 492 508 562 800 878 927 939 977 1041 1138 1147 1181 1242 1252 1345 1357 1368 1426 1430 1442 1448 2612 2843 2876 2918 2924 2982 2991 2997 3003", "structure_Å": "Al1 0.00 0.00 1.86; C2 -1.33 -2.07 2.31; H3 -1.26 -1.33 3.13; H4 -2.44 -2.17 2.21; C5 -0.73 -3.38 2.84; H6 -0.58 -4.10 1.98; C7 0.65 -3.18 3.48; H8 0.56 -2.56 4.38; H9 1.09 -4.15 3.76; H10 1.34 -2.68 2.79; C11 -1.69 -4.10 3.79; H12 -2.65 -4.31 3.30; H13 -1.89 -3.47 4.67; H14 -1.27 -5.05 4.15; Cl15 0.33 0.60 3.90; Al(s) -1.70 0.97 0.06; Al(s) 1.64 -1.02 0.06; Al(s) 1.01 1.72 0.07; Al(s) -1.06 -1.75 0.23"}}, "run_times": ["a search for a fragment's poses with the learned potential PET-MAD (105 atoms): 1,529 s on 16 vCPUs (Intel Xeon).", "a search for a step's saddles with the learned potential PET-MAD (105 atoms): 1,708 s on 16 vCPUs (Intel Xeon).", "rev-vdW-DF2 search for a saddle and its ends in our DFT code, with the learned potential PET-MAD choosing the steps (105 atoms): 1,509 s on 16 vCPUs (Intel Xeon).", "rev-vdW-DF2 relaxation of a slab in our DFT code (90 atoms): 31 s on 16 vCPUs (AMD EPYC).", "rev-vdW-DF2 single point on a slab in our DFT code, with a search for lower electronic states, 3 runs (90 to 105 atoms): 22 to 587 s each on 16 vCPUs (AMD EPYC, Intel Xeon).", "r²SCAN+rVV10 single point on a slab in our DFT code, with a search for lower electronic states, 2 runs (90 to 105 atoms): 159 to 209 s each on 16 vCPUs (AMD EPYC, Intel Xeon).", "optB88-vdW single point on a slab in our DFT code, with a search for lower electronic states, 2 runs (90 to 105 atoms): 88 to 123 s each on 16 vCPUs (Intel Xeon).", "RPBE single point on a slab in our DFT code, with a search for lower electronic states, 2 runs (90 to 105 atoms): 52 to 205 s each on 16 vCPUs (AMD EPYC, Intel Xeon).", "searches for saddles and their ends with a learned potential, and not DFT (105 atoms): 23 s on one shared H100.", "rev-vdW-DF2 force constants of an adsorbate by finite differences in our DFT code, 3 runs (105 atoms): 414 to 816 s each on 16 vCPUs (AMD EPYC)."]}